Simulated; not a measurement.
{"formula": "Ba2MgAu", "space_group": "R3m", "property": "one free layer's structure and bands, and the energy to peel it off the crystal", "method": {"name": "r²SCAN+rVV10", "program": "dft", "known_error": "In our tests its exfoliation energies lay within the wide scatter of measurements for three crystals and 35% under the one measurement for a fourth, and of gapless layers only graphene has been compared, whose work function it put 0.3 eV too low."}, "notes": ["The layer's values leave out spin–orbit coupling.", "The layer was relaxed with about 14 Å of vacuum between its images, keeping its symmetry, and wasn't tested for distortions or unstable vibrations. Its cell is converged to about 0.3% by its stress, with any steps made between relaxations in fixed cells.", "The space group and the ground state are the bulk crystal's, as are the sizes of the errors in the later notes, though their warnings about the method hold for the layer too.", "The remaining notes are on the crystal's structure and ground state.", "r²SCAN+rVV10 can give a metal moments that are too large, or that the real one lacks, and can choose the wrong order."], "caution": "Some of these results are doubtful; see the notes after them.", "structure": {"free_layer": {"layer_group_in_its_standard_setting": "p-6m2", "cell": {"a": 4.787, "b": 4.787, "gamma": 120.0}, "columns": ["element", "x", "y", "height_Å"], "atoms": [["Ba", 0.0, 0.0, -2.177], ["Ba", 0.0, 0.0, 2.177], ["Mg", 0.3333, 0.6667, 0.0], ["Au", 0.6667, 0.3333, 0.0]], "relaxed_in": "r²SCAN+rVV10"}, "bulk_crystal": {"cell": {"a": 4.76, "c": 25.14}, "sites": [["Ba", "3a", 0, 0, 0], ["Ba", "3a", 0, 0, 0.1803], ["Mg", "3a", 0, 0, 0.423], ["Au", "3a", 0, 0, 0.7584]], "relaxed_in": "r²SCAN+rVV10", "starting_structure": "a calculated one from the Alexandria database"}}, "values": {"exfoliation_energy_meV_per_Å2": 32.7, "exfoliation_energy_meV_per_atom": 160, "layer_band_gap_eV": 0.0, "layer_states_at_fermi_level_per_eV_per_atom": 0.94, "layer_work_function_eV": 2.48, "layer_magnetic_order": null, "layer_thickness_between_outermost_nuclei_Å": 4.35, "layer_strain_when_freed_percent": 0.6, "layer_spacing_in_the_crystal_Å": 8.38, "shortest_contact_between_layers_Å": 4.73}, "ground_state": {"method": "r²SCAN+rVV10", "program": "dft", "energy_above_hull_meV_per_atom": 49, "magnetic_order": "ferromagnetic", "kind_of_order_is_decided_in_this_method": false}, "notes_on_the_results": {"notes": ["Those differ slightly, which adds to the error of any difference between the runs, and can by itself fail a check.", "The crystal's moments died in the free layer, and its values are without them. But its runs passed through a lower state on the way, so it may well be magnetic, and no order is given.", "The shortest contact between the crystal's layers is Ba–Ba, which may be partly a chemical bond, unlike those in the van der Waals crystals of our tests.", "The remaining notes are on the crystal's structure and ground state.", "The magnetic order is undecided, since a rougher run with opposed spins, which are slight within the atomic spheres, ended near or below parallel spins and wasn't followed up."]}, "run_times": {"this_property": ["r²SCAN+rVV10 single point, 4 runs (4 atoms, 1,152 k-points, spin-polarised): 57 s to 1.7 min each on 16 vCPUs (AMD EPYC), summing to 4.9 min.", "r²SCAN+rVV10 single point, 5 runs (4 atoms, 144 k-points, cell with vacuum): from 23 s to 5.3 min (spin-polarised) on 4 vCPUs, summing to 17 min.", "r²SCAN+rVV10 relaxation in a fixed cell (4 atoms, 144 k-points, cell with vacuum, 4 steps): 2.0 min on 4 vCPUs (Intel Xeon).", "r²SCAN+rVV10 relaxation in a fixed cell, 2 runs (4 atoms, 144 k-points, cell with vacuum, 3 steps): 24 to 25 s each on 16 vCPUs (AMD EPYC).", "r²SCAN+rVV10 single point with band energies (4 atoms, 144 k-points, bands at 78 k-points, cell with vacuum): 42 s on 4 vCPUs (AMD EPYC).", "Together these used 2.9 vCPU-hours."]}}